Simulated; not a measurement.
{"formula": "LaSc2", "space_group": "R-3m", "property": "electric field gradients and quadrupole couplings", "method": {"name": "r²SCAN", "program": "dft", "known_error": "In our tests on 74 crystals, 83 quadrupole couplings of various elements lay typically 10% from the measured ones, and within 25% four times in five, though small ones can be far off."}, "notes": ["The gradients are for atoms at rest. Vzz is the tensor's principal value of largest size. A coupling is the size of eQVzz/h, for the isotope's tabulated quadrupole moment Q (Stone, IAEA, INDC(NDS)-0833, 2021)."], "caution": "Some of these results are doubtful; see the notes after them.", "values": {"sites": {"La": {"Vzz_1e21_V_per_m2": -10.2, "asymmetry": 0.0, "isotope": "139La", "quadrupole_coupling_size_MHz": 50.6, "highest_NQR_line_MHz": 10.9}, "Sc": {"Vzz_1e21_V_per_m2": 1.76, "asymmetry": 0.0, "Vzz_axis": "along c", "isotope": "45Sc", "quadrupole_coupling_size_MHz": 9.38, "highest_NQR_line_MHz": 2.01}}}, "structure": {"cell": {"a": 3.454, "c": 24.544}, "sites": [["La", "3a", 0, 0, 0], ["Sc", "6c", 0, 0, 0.2177]], "relaxed_in": "r²SCAN", "starting_structure": "a calculated one from the Open Quantum Materials Database"}, "ground_state": {"method": "r²SCAN", "program": "dft", "energy_above_hull_meV_per_atom": 80, "magnetic_order": "none"}, "notes_on_the_results": {"notes": ["At La, a coarser mesh of k-points may change the gradient by up to a quarter, or by 0.04 × 10²¹ V/m² where it is small."]}, "run_times": {"this_property": ["r²SCAN single point with electric field gradients (3 atoms, 16,000 k-points): 17 s on 16 vCPUs (AMD EPYC).", "r²SCAN single point with electric field gradients (3 atoms, 6,125 k-points): 21 s on 4 vCPUs (AMD EPYC).", "Together these used 5.9 vCPU-minutes."]}}